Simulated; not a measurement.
{"formula": "LaRh2AsP", "space_group": "P4/nmm", "property": "Bader charges", "method": {"name": "r²SCAN, with Bader's analysis of the density", "program": "our DFT code", "known_error": "In our tests on over 100 crystals, our DFT code's and VASP's mean charges of an element differed by 0.01 e in the median, and by about 0.3 e at most, in perchlorates, where our DFT code's match a calculation with all the electrons."}, "notes": ["Sites are numbered by element in the order of the structure's list, and are given only where an element's atoms differ by 0.05 e or more.", "A Bader charge is not an oxidation state: in a salt it's usually smaller, and in an alloy it also counts how the atoms share the space.", "Our own script averages the atoms' charges, and gives any maximum of the density on a bond between two like atoms of a non-metal or metalloid to those atoms.", "Electrons between the atoms, as in an electride, count as an atom's unless the density has a maximum there."], "structure": {"origin_choice": 2, "cell": {"a": 4.269, "c": 9.772}, "sites": [["La", "2c", 0.25, 0.25, 0.2631], ["Rh", "2a", 0.75, 0.25, 0], ["Rh", "2c", 0.25, 0.25, 0.6015], ["As", "2c", 0.25, 0.25, 0.8597], ["P", "2b", 0.75, 0.25, 0.5]], "relaxed_in": "r²SCAN", "starting_structure": "a calculated one from the Open Quantum Materials Database"}, "values": {"mean_charges_e": {"La": 1.59, "Rh": -0.41, "As": -0.41, "P": -0.37}, "charges_of_unlike_sites_e": {"Rh1": -0.37, "Rh2": -0.45}, "mean_basin_volumes_Å3": {"La": 20.1, "Rh": 17.6, "As": 18.5, "P": 15.3}}, "ground_state": {"method": "r²SCAN", "program": "our DFT code", "energy_above_hull_meV_per_atom": 66, "magnetic_order": "none"}, "run_times": {"this_property": ["Our DFT code, r²SCAN single point with Bader charges (10 atoms, 486 k-points): 30 s on 4 vCPUs (AMD EPYC)."]}}